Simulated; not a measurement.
{"material": "amorphous Al₆₂La₂₉Si₉ oxide", "nominal_atomic_percent": {"Al": 24.36, "La": 11.39, "O": 60.71, "Si": 3.54}, "how_its_cells_were_made": "The learned potential PET-MAD-S 1.6 cooled 6 melts of about 100 atoms (starting temperature 3300 to 4100 K) at 72 to 91 K/ps, with its pressure corrected to DFT's, to 45% of their starting temperature, and then to 300 K in a few ps. VASP, in r²SCAN+rVV10 without spin, then relaxed each glass's atoms and volume at 0 K. Springs kept the hot anions from pairing. So fast a quench leaves more disorder than a real glass has, and the composition may really crystallise or unmix.", "cell": "Number 3 of 6. One cell's values scatter about the glass's.", "atoms_in_the_cell": {"Al": 25, "La": 11, "O": 62, "Si": 4}, "structure": {"method": "A learned potential's quench, last relaxed in r²SCAN+rVV10 by our DFT code.", "cubic_cell_side_angstrom": 10.995, "positions_angstrom": {"Al": [[3.44, 0.01, 8.04], [0.76, 0.64, 7.1], [4.7, 4.51, 6.99], [9.36, 9.04, 6.83], [0.79, 5.01, 3.74], [2.6, 6.98, 1.93], [1.18, 9.0, 7.79], [2.89, 6.45, 6.14], [10.15, 7.07, 0.05], [1.09, 9.38, 10.97], [6.39, 0.69, 10.01], [9.47, 2.45, 3.12], [5.55, 6.75, 5.59], [0.16, 8.21, 2.88], [10.15, 10.45, 4.4], [0.9, 1.07, 10.02], [7.7, 8.72, 9.65], [5.53, 1.85, 6.91], [0.31, 7.31, 5.41], [2.51, 2.78, 8.14], [5.78, 4.6, 0.46], [6.6, 1.49, 3.98], [8.24, 6.48, 6.53], [7.77, 3.52, 5.68], [1.51, 1.89, 4.85]], "La": [[8.45, 5.54, 2.96], [0.32, 4.08, 0.66], [9.02, 10.61, 1.17], [3.95, 4.15, 3.36], [8.71, 0.86, 7.54], [2.95, 9.74, 4.47], [2.29, 6.3, 9.41], [3.4, 1.33, 1.44], [5.98, 9.69, 6.77], [4.52, 9.26, 10.92], [10.32, 4.31, 8.19]], "O": [[4.34, 5.33, 5.38], [4.1, 7.79, 5.89], [9.35, 3.62, 10.09], [4.22, 2.97, 7.75], [1.3, 2.09, 0.38], [6.28, 6.03, 1.43], [1.94, 8.26, 2.91], [1.72, 5.45, 2.23], [1.75, 2.18, 6.63], [7.21, 3.66, 0.86], [0.03, 6.03, 9.89], [7.92, 1.46, 10.47], [1.47, 8.6, 9.43], [8.33, 5.16, 5.42], [6.41, 7.56, 9.4], [6.12, 3.49, 6.33], [5.74, 5.92, 7.37], [4.12, 6.78, 2.8], [0.33, 8.09, 0.98], [9.01, 8.3, 10.65], [4.38, 10.25, 2.28], [6.94, 10.05, 10.49], [8.14, 5.89, 8.23], [6.78, 1.12, 5.71], [2.08, 10.35, 7.09], [2.37, 0.8, 3.8], [8.12, 9.34, 8.06], [1.49, 3.89, 9.07], [5.96, 4.97, 9.76], [3.18, 7.24, 0.31], [10.7, 9.93, 7.55], [5.11, 2.22, 3.47], [4.3, 3.92, 1.08], [7.91, 2.83, 3.97], [8.98, 2.96, 6.81], [6.93, 0.1, 2.84], [6.33, 6.48, 3.96], [10.93, 10.71, 10.7], [0.38, 9.01, 4.79], [9.8, 7.35, 6.47], [9.4, 2.42, 1.34], [4.34, 0.55, 6.64], [5.44, 9.64, 4.51], [4.92, 0.79, 10.85], [6.23, 8.51, 2.2], [9.8, 9.33, 2.89], [9.64, 5.84, 1.15], [2.49, 10.32, 0.38], [4.39, 9.7, 8.65], [10.91, 1.44, 8.5], [1.5, 7.54, 6.9], [3.17, 5.39, 7.53], [10.63, 6.67, 3.75], [9.82, 0.79, 3.26], [6.43, 1.03, 8.29], [2.46, 1.16, 9.0], [1.74, 3.46, 4.08], [10.35, 3.98, 3.26], [0.13, 0.76, 5.43], [1.49, 5.92, 5.13], [8.87, 10.17, 5.62], [7.03, 7.65, 6.12]], "Si": [[5.68, 7.0, 2.56], [8.38, 2.86, 0.14], [6.58, 6.07, 8.77], [5.8, 9.93, 2.98]]}}, "density": {"method": "The volume that VASP's r²SCAN+rVV10 gave after the learned potential's quench.", "known_error": "It was 4% from the measured density (root mean square) in 45 oxide glasses and dense films.", "g_per_cm3": 4.13}, "thermal_conductivity": {"method": "Calculated by the harmonic theory of Allen and Feldman, in r²SCAN+rVV10 without spin, by our plane-wave PAW DFT code. That relaxed the cell's atoms again at its volume, to 0.003 eV/Å, and found its force constants by perturbation theory, at 500 eV and Γ. They were interpolated to 4×4×4 wavevectors, with the long-ranged forces of the Born charges. A mode's diffusivity sums its couplings to the others by the heat flux, and we gave that sum's delta function a Gaussian's standard deviation of 1.3 meV, which is four spacings of the lower half of the modes. The modes have Bose–Einstein statistics, and the structure is frozen at every temperature. Anharmonicity, the long free paths of sound waves, any electrons' heat and a film's interfaces are left out.", "known_error": "It usually reads low, and it failed its check on films. For about 55 bulk oxide glasses at room temperature, it gave a median 0.8 of the measured value, and 0.65 to 1.1 for eight in ten. About a quarter of those were measured as diffusivities, which we multiplied by our own heat capacities. For 19 oxide and nitride films the median was 0.8 too, but that range was 0.5 to 1.6, and it predicted the changes between one laboratory's films no better than assuming none. In–Zn and In–Ga–Zn oxides read 0.45 to 0.75, and no oxide of Hf or Zr could be checked. Other temperatures are nearly unchecked, and the cold values can be much lower still, as Si₃N₄'s was at 100 K.", "at_300_k_w_per_m_k": 0.932, "along_x_y_and_z_at_300_k_w_per_m_k": [0.878, 1.03, 0.891], "by_temperature_w_per_m_k": {"100 K": 0.413, "150 K": 0.609, "200 K": 0.754, "250 K": 0.857, "300 K": 0.932, "400 K": 1.03, "500 K": 1.08, "600 K": 1.11}}, "dielectric_response": {"method": "Perturbation theory in r²SCAN+rVV10 by our DFT code, on a shifted 2×2×2 mesh, with the ions' part from the harmonic modes at Γ. One soft mode can dominate that part in a cell.", "known_error": "These weren't themselves checked against measurements. In 356 oxide cells both constants were a median 2% above those of a method in VASP, whose static constant erred by about 25% against measured oxides. That one was 1.6 to 1.8 times too high for five of nine films with much La or Zr, and only 0.4 to 0.6 of the four highest measured constants, those of Nb₂O₅, SrTa₂O₆, LaLuO₃ and a bismuth borate.", "electronic_dielectric_constant": 3.14, "static_dielectric_constant": 13.0, "mean_born_charges_e": {"Al": 2.74, "La": 3.93, "O": -2.01, "Si": 3.15}}, "run_times": ["r²SCAN+rVV10 relaxation, perturbation theory with a field and Allen–Feldman sums in our DFT code (102 atoms): 487 s on 16 vCPUs (AMD EPYC)."]}